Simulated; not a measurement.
{"formula": "SnS2", "space_group": "P-3m1", "property": "the optical frequencies, with the atoms that move in each", "method": {"name": "lattice dynamics at Γ, starting from the crystal as relaxed in r²SCAN+D3", "program": "our DFT code", "run_in": "r²SCAN+D3", "as_run": ["Our DFT code calculated the vibrations at Γ by perturbation theory in r²SCAN+D3, for the relaxed crystal."], "in_general": "The harmonic frequencies at the zone centre of the primitive cell are calculated in the ground state's own method and magnetic order, for a metal or an insulator. They leave out the longitudinal shift, anharmonicity and the rest of the zone, so they can't show that a crystal is stable. Against 15 or more crystals' measurements, r²SCAN's and HSE06's highest frequency was typically 2 or 3% off, more if soft. Our DFT code gives the force constants, or VASP the forces on displaced atoms, from which our own scripts take them. The scripts impose the crystal's symmetry and the acoustic sum rule, and find the modes."}, "notes": ["Our DFT code calculated the vibrations at Γ by perturbation theory in r²SCAN+D3, for the relaxed crystal."], "values": {"lowest_optical_vibration_at_Γ_in_cm⁻¹": 209, "highest_vibration_at_Γ_without_the_longitudinal_shift_in_cm⁻¹": 345}, "structure": {"cell": {"a": 3.659, "c": 5.954}, "sites": [["Sn", "1a", 0, 0, 0], ["S", "2d", "1/3", "2/3", 0.2455]], "relaxed_in": "r²SCAN+D3", "starting_structure": "a measured one from the Crystallography Open Database"}, "notes_on_the_results": {"notes": ["Optical vibrations at Γ in cm⁻¹, each with the element that has the largest share of its kinetic energy: 209 (×2, 65% S), 211 (×2, 100% S), 320 (100% S), 345 (65% S). In a polar crystal these are the transverse frequencies.", "Each element's frequency in cm⁻¹, if one of its atoms moved in every primitive cell, all in step, with the other atoms held, as a root mean square over sites and directions: Sn 155 and S 233. That leaves out the forces between an atom and its own copies, the nearest 3.7 Å away, so an atom that moved alone could be far faster. The root mean square of all the frequencies at Γ, with the three acoustic ones as zero, is 210 cm⁻¹."]}, "run_times": {"this_calculation": ["Our DFT code, r²SCAN+D3 DFPT Γ-point phonons with their ground state (3 atoms, 243 k-points): 19 s on 4 vCPUs (Intel Xeon)."]}}